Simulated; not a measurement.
{"formula": "HfTa2P", "space_group": "Cmcm", "property": "Bader charges", "method": {"name": "r²SCAN, with Bader's analysis of the density", "program": "our DFT code", "known_error": "In our tests on over 100 crystals, our DFT code's and VASP's mean charges of an element differed by 0.01 e in the median, and by about 0.3 e at most, in perchlorates, where our DFT code's match a calculation with all the electrons."}, "notes": ["A Bader charge is not an oxidation state: in a salt it's usually smaller, and in an alloy it also counts how the atoms share the space.", "Our own script averages the atoms' charges, and gives any maximum of the density on a bond between two like atoms of a non-metal or metalloid to those atoms.", "Electrons between the atoms, as in an electride, count as an atom's unless the density has a maximum there.", "The values leave out spin–orbit coupling."], "structure": {"cell": {"a": 3.503, "b": 9.871, "c": 7.952}, "sites": [["Hf", "4c", 0, 0.0432, 0.25], ["Ta", "8f", 0, 0.3527, 0.0534], ["P", "4c", 0, 0.7553, 0.25]], "relaxed_in": "r²SCAN", "starting_structure": "a calculated one from the Alexandria database"}, "values": {"mean_charges_e": {"Hf": 1.28, "Ta": 0.28, "P": -1.85}, "mean_basin_volumes_Å3": {"Hf": 14.9, "Ta": 17.9, "P": 18.0}}, "ground_state": {"method": "r²SCAN", "program": "our DFT code", "energy_above_hull_meV_per_atom": 3, "magnetic_order": "none"}, "run_times": {"this_property": ["Our DFT code, r²SCAN single point with Bader charges (8 atoms, 600 k-points): 32 s on 4 vCPUs (AMD EPYC)."]}}